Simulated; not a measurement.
{"formula": "BaSn2Te3", "space_group": "Pmc2_1", "property": "refractive index and optical absorption", "method": {"name": "r²SCAN+rVV10 by independent particles, moved to HSE06's gap, without excitons, local fields, phonons or spin–orbit coupling", "program": "dft", "known_error": "In our tests on 54 crystals with direct gaps over 1.2 eV, it missed the refractive index measured below the gap by 3% on average, while Abbe numbers were about a quarter too high, and absorption near the edge was often only half the measured."}, "notes": ["If p, d or f levels of Te form a band edge, spin–orbit coupling mixes them, which can brighten a weak or forbidden transition, though not one that parity forbids, and can shrink the spread between polarisations.", "The remaining notes are on the crystal's structure and ground state.", "Without spin–orbit coupling, a narrow gap in r²SCAN+rVV10 of a compound of Sb, Te, Hg or Tl can be too wide as well as too narrow."], "caution": "Some of these results are doubtful; see the notes after them.", "values": {"refractive_index_at_long_wavelengths": 3.69, "electronic_permittivity": 13.6, "refractive_index_at_589_nm": 4.65, "refractive_index_at_589_nm_by_polarisation": {"along a": 4.35, "along b": 4.6, "along c": 4.99}, "birefringence_at_long_wavelengths": 0.114, "birefringence_at_589_nm": 0.644, "abbe_number": null, "onset_of_direct_absorption_at_1_per_μm_eV": 1.29, "onset_above_band_gap_eV": 0.37, "onset_of_direct_absorption_at_10_per_μm_eV": 1.62, "direct_absorption_at_589_nm_per_μm": 22, "efficiency_of_an_ideal_solar_cell_0.5_μm_thick_by_direct_absorption_percent": 22.9}, "structure": {"cell": {"a": 4.42, "b": 11.832, "c": 8.102}, "sites": [["Ba", "2a", 0, 0.1312, 0], ["Sn", "2a", 0, 0.1827, 0.4575], ["Sn", "2b", 0.5, 0.4934, 0.4932], ["Te", "2a", 0, 0.3756, 0.6815], ["Te", "2b", 0.5, 0.0679, 0.6792], ["Te", "2b", 0.5, 0.2997, 0.2246]], "relaxed_in": "r²SCAN+rVV10", "starting_structure": "a calculated one from the Alexandria database"}, "ground_state": {"method": "r²SCAN+rVV10", "program": "dft", "energy_above_hull_meV_per_atom": 55, "magnetic_order": "none"}, "notes_on_the_results": {"notes": ["Every transition is moved up by 0.18 eV, which makes the least direct gap 0.97 eV, as in HSE06. The band gap in HSE06 is 0.92 eV, and without phonons nothing is absorbed between the two.", "The transition across r²SCAN+rVV10's least direct gap, at Γ, is weak: its Kane energy 2|p|²/m is 0.50 eV, as a mean over polarisations (0.00 along a, 0.00 along b and 1.5 along c). The first transition at that point whose mean Kane energy is 1 eV or more lies 0.59 eV higher.", "Direct absorption that is under 1 per μm, but can still matter in a thick piece, begins at the least direct gap of 0.97 eV.", "Some polarisation reaches 1 per μm at 1.24 eV, and at 1.42 eV all of them do, a spread of 0.18 eV. By axis, it is first reached at 1.42 eV along a, 1.24 eV along b and 1.24 eV along c.", "Up to 8 eV, the mean ε₂, smoothed by 0.1 eV, has peaks of 20 at 2.5 eV and 19 at 3.1 eV.", "Light of 589 nm lies above the direct gap, so the index there is the real part of a complex one, which we haven't tested and which can change fast with the wavelength. The mean index doesn't rise from 656 nm to 486, where it is 4.52 and 4.11, so it has no Abbe number.", "Sunlight (AM1.5G) offers 52.1 mA/cm² above the band gap of 0.92 eV, of which a film 500 nm thick on a mirror, with no reflection at its front, absorbs 39.7. With only the radiative loss of a perfect absorber with that gap, a film's efficiency would be 22.9%.", "Spin–orbit coupling, which is left out, narrows the least direct gap by 0.06 eV, and may move the onsets by as much.", "The onsets share the error of HSE06's gap. In our tests on 27 semiconductors to which it gave under 1 eV, HSE06 missed the measured gap by 0.2 eV on average."]}, "run_times": {"this_property": ["HSE06 single point with band energies (12 atoms, 54 k-points, bands at 9 k-points): 44 s on 32 vCPUs (Intel Xeon).", "r²SCAN+rVV10 single point with independent-particle optics (12 atoms, 96 k-points, 169 bands, k·p interpolation between the k-points): 4.2 min on 4 vCPUs (Intel Xeon).", "r²SCAN+rVV10 single point with independent-particle optics (12 atoms, 96 k-points, 1 k-point for the optics, 31 empty bands): 2.4 min on 4 vCPUs (Intel Xeon).", "Together these used 50 vCPU-minutes."]}}